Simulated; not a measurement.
{"formula": "YO", "space_group": "Pmmn", "property": "electric field gradients and quadrupole couplings", "method": {"name": "r²SCAN", "program": "dft", "known_error": "In our tests on 74 crystals, none a known magnet or with a U, 83 quadrupole couplings lay typically 10% from the measured ones, but small ones can be far off, and in four salts with nearly degenerate d orbitals Fe's Mössbauer splittings were mostly 1.6 to 3 times too large."}, "notes": ["The gradients are for atoms at rest. Vzz is the tensor's principal value of largest size. A coupling is the size of eQVzz/h, for the isotope's tabulated quadrupole moment Q (Stone, IAEA, INDC(NDS)-0833, 2021). A site's number counts its element's sites in the structure's order.", "The gradients are those of the magnetic state, whose order, uneven filling of the orbitals or slight distortion can give a site a gradient or an asymmetry that the structure's symmetry forbids. Where it makes a site's atoms differ, the largest is given. An NQR line leaves out the hyperfine field of that order, which would split it.", "The remaining notes are on the crystal's structure and ground state.", "r²SCAN can choose the wrong magnetic order, or give one to a crystal that really has none."], "caution": "Some of these results are doubtful; see the notes after them.", "values": {"sites": {"Y1": {"Vzz_1e21_V_per_m2": -3.12, "asymmetry": 0.03}, "Y2": {"Vzz_1e21_V_per_m2": 8.63, "asymmetry": 0.8}, "O1": {"Vzz_1e21_V_per_m2": 1.54, "asymmetry": 0.49, "Vzz_axis": "along a", "isotope": "17O", "quadrupole_coupling_size_MHz": 0.956, "highest_NQR_line_MHz": 0.275}, "O2": {"Vzz_1e21_V_per_m2": 0.62, "asymmetry": 0.0, "Vzz_axis": "at 71° to its shortest bond (to Y)", "isotope": "17O", "quadrupole_coupling_size_MHz": 0.386, "highest_NQR_line_MHz": 0.116}}}, "structure": {"origin_choice": 2, "cell": {"a": 3.771, "b": 11.119, "c": 5.354}, "sites": [["Y", "2a", 0.25, 0.25, 0.224], ["Y", "4e", 0.25, 0.5867, 0.288], ["O", "2b", 0.25, 0.75, 0.0344], ["O", "4e", 0.25, 0.0984, 0.4924]], "relaxed_in": "r²SCAN", "starting_structure": "a calculated one from the Alexandria database"}, "ground_state": {"method": "r²SCAN", "program": "dft", "energy_above_hull_meV_per_atom": 97, "magnetic_order": "antiferromagnetic"}, "notes_on_the_results": {"notes": ["By Löwdin's projections, O1's p orbital along the axis of Vzz holds 1.66 electrons, and the two across it 1.68 each on average; O2's p orbital along the axis of Vzz holds 1.67 electrons, and the two across it 1.66 each on average. These counts move charge from anions to cations, so they compare only between sites with like neighbours, and to about 0.03 electron. In our tests an imbalance of under 0.2 electron followed the gradient poorly.", "Where the asymmetry is near 1, Vzz's sign and axis say little.", "The remaining notes are on the crystal's structure and ground state.", "In r²SCAN, a gap as narrow as this crystal's is often half the real one, or less."]}, "run_times": {"this_property": ["r²SCAN single point with electric field gradients (12 atoms, 180 k-points, spin-polarised): 2.2 min on 4 vCPUs (Intel Xeon).", "r²SCAN single point (12 atoms, 180 k-points, spin-polarised): 1.7 min on 4 vCPUs (AMD EPYC).", "Together these used 16 vCPU-minutes."]}}